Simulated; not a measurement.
{"formula": "TiGaGe", "space_group": "Cmcm", "property": "optical response and colour of a metal", "method": {"name": "r²SCAN", "program": "dft", "known_error": "In our tests on 21 metals, its reflectance near 633 nm missed the measured one by 4 percentage points in the median, but by 19 to 28 in copper, TiN and AuAl₂, and in an earlier test by 38 in VN."}, "notes": ["The spectrum is that of independent particles, without local fields or spin–orbit coupling. The free electrons' damping isn't calculated, but taken as 0.1 eV. The transitions between bands are smeared by 0.1 eV, and their lifetimes, which would smooth peaks and dips, are left out.", "A reflectance is a flat surface's at normal incidence, and the colour is that of its mirror reflection in daylight. They and ε are means over polarisations. The film is free-standing and has that mean ε, and the sunlight is AM1.5G. The sphere is far smaller than the wavelength, and a value for a range is a mean over photon energy. The dip is the lowest clear local minimum from 390 to 750 nm, and its place is only rough.", "The lowest plasmon is taken as the first energy at which ε₁ rises through zero with an ε₂ under 2, or under 5 if that zero is sharp. The strongest peak of energy loss can lie far higher. Over 8 eV ε₁ often grazes zero, so the plasmon can be many eV wide, and another zero could have counted. Its energy hasn't been tested against measurement."], "structure": {"cell": {"a": 3.688, "b": 14.013, "c": 3.674}, "sites": [["Ti", "4c", 0, 0.0946, 0.25], ["Ga", "4c", 0, 0.7527, 0.25], ["Ge", "4c", 0, 0.4315, 0.25]], "relaxed_in": "r²SCAN", "starting_structure": "a calculated one from the Alexandria database"}, "values": {"unscreened_plasma_energy_of_free_electrons_eV": 4.54, "least_unscreened_plasma_energy_over_polarisations_eV": 3.88, "polarisation_of_plasmon_and_onset": "along a", "lowest_plasmon_eV": 17.15, "interband_onset_eV": null, "reflectance_percent": {"450 nm": 51, "550 nm": 53, "633 nm": 51, "650 nm": 51}, "permittivity_at_633_nm": {"ε1": 9.9, "ε2": 23}, "dip_in_reflectance": {"wavelength_nm": 440, "reflectance_percent": 51}, "interband_ε2": {"0.5 eV": 33, "0.75 eV": 21, "1 eV": 22, "1.25 eV": 21, "1.5 eV": 23, "2 eV": 23, "3 eV": 21, "5 eV": 16}, "colour_CIELAB": {"L*": 78, "a*": -3, "b*": 2, "C*": 3}, "sunlight_absorbed_by_an_opaque_piece_percent": 45, "daylight_through_a_10_nm_film_percent": 18, "width_of_hyperbolic_range_eV": 0.0, "absorption_of_a_small_sphere_in_water_um2_per_um3": {"400 to 700 nm": 9.8, "700 to 1350 nm": 5.0}, "mean_interband_ε2_from_800_to_2500_nm": 23}, "ground_state": {"method": "r²SCAN", "program": "dft", "energy_above_hull_meV_per_atom": 17, "magnetic_order": "none"}, "notes_on_the_results": {"notes": ["The free electrons' plasma energy is 4.54 eV (4.8 along a, 3.9 along b and 4.8 along c). The plasmon is given for light polarised along a, where the crystal conducts best. That polarisation's ε₁ first rises through zero at 1.03 eV, but with an ε₂ of 23 that is too damped to count as a plasmon. The lowest zero that is sharp, or has little loss, is the plasmon at 17.15 eV.", "For light polarised along a, the ε₂ of the transitions between bands is already over 1 at 0.3 eV, the lowest energy that is looked at, so no onset is given. A clear window, in which it stays under 1 just above the plasmon, is looked for only where the plasmon lies under 5 eV.", "At 633 nm, by axis, ε is 15 + 19i along a, 7.2 + 32i along b and 8.1 + 18i along c. Depending on the polarisation, it reflects 48% along a, 58% along b and 47% along c, a contrast of 11 points.", "The absorption of a small sphere of it in water has no strong, clear peak between 0.5 and 5 eV, but rises to 32 μm² per μm³ by 5 eV. The sphere's plasmon needs ε₁ near −3.5 and a small ε₂.", "From 3.27 eV to 4.07 eV, ε₁ is negative for one polarisation and positive for another, and that is the widest of several such stretches. But to count as hyperbolic it has to be larger in size than ε₂ in both, and no such range is 0.05 eV wide. Within that stretch it comes nearest at 3.68 eV, where ε is −4.3 + 19i along a, 4.1 + 17i along b and 6.9 + 23i along c."]}, "run_times": {"this_property": ["r²SCAN single point with independent-particle optics (6 atoms, 630 k-points, 315-point k-mesh for the optics, 80 bands, k·p interpolation between the k-points): 38 s on 4 vCPUs (AMD EPYC)."]}}